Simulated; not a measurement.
{"formula": "In2Cr3O8", "space_group": "C2/m", "property": "relaxed structure and formation energy", "method": {"name": "r²SCAN", "program": "dft", "known_error": "On oxides and halides in our tests, it missed measured formation enthalpies by 0.07 eV per atom and volumes by 1% on average. Its competing phases and elements may have used any of our builds. Put on one zero, their energies agreed within 0.13 meV per atom in nine of ten, but about one magnetic run in fifty ended in another state."}, "notes": ["A learned potential took the relaxation's first steps, and DFT finished it. No distortion of lower symmetry was looked for, except any that an order of spins or orbitals brings, so the crystal may be unstable against one.", "The hull is built from a list of measured and predicted phases of these elements, in the same method. Most of those were relaxed by a learned potential and then loosely by DFT, which in a few left the potential's cell as it was.", "In our tests the cohesive energies of 22 transition metals missed by 0.4 eV per atom on average, and a compound carries its elements' errors in proportion.", "The states at the Fermi level are averaged over about 0.1 eV.", "A label such as Cr1 counts that element's sites, in the structure's order.", "Our list of phases has no other structure of this formula, so none was compared.", "Without a U, r²SCAN can turn an insulating oxide or halide with moments into a metal.", "r²SCAN can give a metal moments that are too large, or that the real one lacks, and can choose the wrong order."], "caution": "Some of these results are doubtful; see the notes after them.", "values": {"formation_energy_eV_per_atom": -2.132, "energy_above_hull_meV_per_atom": 21, "cohesive_energy_eV_per_atom": 5.05, "band_gap_eV": 0.0, "states_at_fermi_level_per_eV_per_atom": 0.35, "unenhanced_sommerfeld_coefficient_mJ_per_K2_per_mol_of_atoms": 0.83, "density_g_per_cm3": 5.9, "volume_Å3_per_atom": 11.11, "magnetic_order": "antiferromagnetic", "kind_of_order_is_decided_in_this_method": false, "net_moment_μB_per_formula_unit": 0.0, "dimensions_of_bonding": 3, "is_polar": false, "nearest_neighbours_Å": {"Cr–O": 1.9, "In–O": 2.12}, "neighbours": {"In": "6 O at 2.12 to 2.26 Å [InO₆ trigonal prism]", "Cr1": "6 O at 1.98 Å [CrO₆ octahedron, angles 84 to 96°]", "Cr2": "6 O (2 at 1.90, 2 at 1.95 and 2 at 2.00 Å) [CrO₆ octahedron, angles 82 to 98°]", "O1": "3 Cr (1 at 1.98 and 2 at 2.00 Å) and 1 In at 2.25 Å", "O2": "2 Cr at 1.90 Å (97° apart) and 1 In at 2.12 Å", "O3": "2 Cr at 1.95 and 1.98 Å and 2 In at 2.14 and 2.26 Å"}, "shortest_distances_of_other_pairs_Å": {"Cr–Cr": 2.85, "In–Cr": 3.22, "In–In": 3.49}, "lowest_mixture_of_other_formulas": [{"formula": "Cr2O3", "space_group": "R-3c", "share_of_atoms": 0.385, "formation_energy_eV_per_atom": -2.435, "structure_is_from": "the Materials Project"}, {"formula": "In2O3", "space_group": "Ia-3", "share_of_atoms": 0.385, "formation_energy_eV_per_atom": -1.851, "structure_is_from": "the Materials Project"}, {"formula": "CrO2", "space_group": "P4_2/mnm", "share_of_atoms": 0.231, "formation_energy_eV_per_atom": -2.185, "structure_is_from": "the Materials Project"}], "energy_above_that_mixture_meV_per_atom": 21}, "structure": {"cell": {"a": 10.593, "b": 5.884, "c": 4.932, "beta": 109.98}, "sites": [["In", "4i", 0.2769, 0, 0.8377], ["Cr", "2a", 0, 0, 0], ["Cr", "4h", 0, 0.2578, 0.5], ["O", "4i", 0.1048, 0, 0.417], ["O", "4i", 0.3987, 0, 0.5756], ["O", "8j", 0.1161, 0.2244, 0.9006]], "relaxed_in": "r²SCAN", "before_relaxation": {"source": "a calculated one from the Alexandria database", "space_group": "C2/m", "cell": {"a": 10.686, "b": 5.975, "c": 5.087, "beta": 109.96}, "sites": [["In", "4i", 0.2777, 0, 0.8404], ["Cr", "2a", 0, 0, 0], ["Cr", "4h", 0, 0.2577, 0.5], ["O", "4i", 0.1035, 0, 0.4156], ["O", "4i", 0.3961, 0, 0.5766], ["O", "8j", 0.1161, 0.2259, 0.8968]]}}, "notes_on_the_results": {"notes": ["Through its 6 O, In shares edges with 2 In and 3 Cr, and corners with 7 Cr. Through its 6 O, Cr1 shares edges with 2 In and 4 Cr, and corners with 6 In. Through its 6 O, Cr2 shares edges with 2 In and 4 Cr, and corners with 4 In.", "The formation energy is relative to tetragonal In, antiferromagnetic bcc Cr and O₂ molecules.", "The relaxed crystal is itself among the listed phases, one from Alexandria.", "The magnetic order is undecided, since the lowest states are too close to rank with confidence."]}, "run_times": {"relaxation_and_ground_state": ["The learned potential PET-OMat, first guess at the structure, which DFT may not use (13 atoms): 16 s on 4 vCPUs (AMD EPYC).", "r²SCAN single point, 2 runs (13 atoms, spin-polarised): 9 s (72 k-points) and 65 s (675 k-points) on 4 vCPUs (Intel Xeon).", "r²SCAN single point (13 atoms, 720 k-points, spin-polarised): 14 s on 16 vCPUs (AMD EPYC).", "r²SCAN relaxation (13 atoms, 300 k-points, spin-polarised, 7 steps): 40 s on 4 vCPUs (AMD EPYC 9R45).", "r²SCAN single point (13 atoms, 216 k-points, light settings): 20 s on 4 vCPUs (Intel Xeon).", "r²SCAN single point, 20 runs (spin-polarised): from 4 s (13 atoms, 216 k-points, light settings) to 62 s (26 atoms, 360 k-points) on 16 vCPUs, summing to 6.8 min.", "r²SCAN relaxation, 2 runs (spin-polarised): 26 s (13 atoms, 300 k-points, 6 steps) and 41 s (26 atoms, 140 k-points, 5 steps) on 16 vCPUs (Intel Xeon).", "r²SCAN single point with band energies (26 atoms, 360 k-points, bands at 240 k-points, spin-polarised): 2.1 min on 16 vCPUs (Intel Xeon).", "Together these used 2.9 vCPU-hours."]}}